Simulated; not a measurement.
{"formula": "Ca2ZnAl3", "space_group": "Cm", "property": "electric field gradients and quadrupole couplings", "method": {"name": "r²SCAN", "program": "dft", "known_error": "In our tests on 74 crystals, 83 quadrupole couplings of various elements lay typically 10% from the measured ones, and within 25% four times in five, though small ones can be far off."}, "notes": ["The gradients are for atoms at rest. Vzz is the tensor's principal value of largest size. A coupling is the size of eQVzz/h, for the isotope's tabulated quadrupole moment Q (Stone, IAEA, INDC(NDS)-0833, 2021). A site's number counts its element's sites in the structure's order."], "caution": "Some of these results are doubtful; see the notes after them.", "structure": {"cell": {"a": 10.722, "b": 4.548, "c": 7.443, "beta": 133.29}, "sites": [["Ca", "2a", 0, 0, 0], ["Ca", "2a", 0.095, 0, 0.5967], ["Zn", "2a", 0.3821, 0, 0.5723], ["Al", "2a", 0.3857, 0, 0.2001], ["Al", "2a", 0.7037, 0, 0.01], ["Al", "2a", 0.714, 0, 0.4002]], "relaxed_in": "r²SCAN", "starting_structure": "a calculated one from the Alexandria database"}, "values": {"sites": {"Ca1": {"Vzz_1e21_V_per_m2": 1.01, "asymmetry": 0.47, "isotope": "43Ca", "quadrupole_coupling_size_MHz": 0.995, "highest_NQR_line_MHz": 0.208}, "Ca2": {"Vzz_1e21_V_per_m2": 1.17, "asymmetry": 0.24, "isotope": "43Ca", "quadrupole_coupling_size_MHz": 1.15, "highest_NQR_line_MHz": 0.245}, "Zn": {"Vzz_1e21_V_per_m2": 2.9, "asymmetry": 0.18, "isotope": "67Zn", "quadrupole_coupling_size_MHz": 8.56, "highest_NQR_line_MHz": 2.55}, "Al1": {"Vzz_1e21_V_per_m2": 1.18, "asymmetry": 0.41, "Vzz_axis": "at 83° to its shortest bond (to Al)", "isotope": "27Al", "quadrupole_coupling_size_MHz": 4.18, "highest_NQR_line_MHz": 1.22}, "Al2": {"Vzz_1e21_V_per_m2": 1.07, "asymmetry": 0.29, "Vzz_axis": "at 56° to its shortest bond (to Zn)", "isotope": "27Al", "quadrupole_coupling_size_MHz": 3.8, "highest_NQR_line_MHz": 1.12}, "Al3": {"Vzz_1e21_V_per_m2": 1.65, "asymmetry": 0.06, "Vzz_axis": "at 81° to its shortest bond (to Zn)", "isotope": "27Al", "quadrupole_coupling_size_MHz": 5.84, "highest_NQR_line_MHz": 1.75}}}, "ground_state": {"method": "r²SCAN", "program": "dft", "energy_above_hull_meV_per_atom": 13, "magnetic_order": "none"}, "notes_on_the_results": {"notes": ["By Löwdin's projections, Al1's p orbital along the axis of Vzz holds 0.87 electrons, and the two across it 0.82 each on average; Al2's p orbital along the axis of Vzz holds 0.83 electrons, and the two across it 0.87 each on average; Al3's p orbital along the axis of Vzz holds 0.74 electrons, and the two across it 0.98 each on average. These counts move charge from anions to cations, so they compare only between sites with like neighbours, and to about 0.03 electron. In our tests such counts followed large changes of a gradient, but not always those of about 10%.", "At Ca1, Ca2 and Zn, a coarser mesh of k-points may change the gradient by up to a quarter, or by 0.04 × 10²¹ V/m² where it is small."]}, "run_times": {"this_property": ["r²SCAN single point with electric field gradients, 2 runs (6 atoms): 13 s (1,440 k-points) and 20 s (3,072 k-points) on 16 vCPUs (AMD EPYC).", "r²SCAN single point (6 atoms, 768 k-points): 28 s on 4 vCPUs (AMD EPYC).", "Together these used 11 vCPU-minutes."]}}